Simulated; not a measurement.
{"formula": "Sr4BiO(PO4)3", "space_group": "P2_1/m", "property": "elastic stiffness", "method": {"name": "r²SCAN, from the stresses under small strains with the atoms relaxed, at 0 K", "program": "dft", "known_error": "In our tests of r²SCAN on semiconductors and insulators without moments, the bulk modulus was typically 6% from the measured one (167 crystals), and the shear modulus 4%, mostly too high (57)."}, "notes": ["The values leave out spin–orbit coupling.", "The remaining notes are on the crystal's structure and ground state.", "With spin–orbit coupling a gap in r²SCAN is usually too narrow, so it needn't be nearer the real one than the gap without."], "caution": "Some of these results are doubtful; see the notes after them.", "values": {"bulk_modulus_GPa": null, "shear_modulus_GPa": null, "young_modulus_GPa": null, "poisson_ratio": null, "elastically_stable": null, "elastic_constants_GPa": null, "density_g_per_cm3": 4.79}, "structure": {"cell": {"a": 9.63, "b": 7.27, "c": 9.804, "beta": 119.72}, "sites": [["Sr", "2e", 0.0106, 0.25, 0.2354], ["Sr", "2e", 0.2283, 0.25, 0.9818], ["Sr", "4f", 0.3374, 0.0016, 0.6739], ["Bi", "2e", 0.7638, 0.25, 0.7605], ["P", "2e", 0.3882, 0.25, 0.362], ["P", "2e", 0.63, 0.25, 0.0365], ["P", "2e", 0.965, 0.25, 0.5946], ["O", "2e", 0.1476, 0.25, 0.6726], ["O", "2e", 0.3312, 0.25, 0.4833], ["O", "2e", 0.5228, 0.25, 0.8561], ["O", "2e", 0.5274, 0.25, 0.1177], ["O", "2e", 0.5718, 0.25, 0.4419], ["O", "2e", 0.8846, 0.25, 0.4149], ["O", "2e", 0.9692, 0.25, 0.9688], ["O", "4f", 0.0949, 0.5806, 0.3518], ["O", "4f", 0.2631, 0.577, 0.9072], ["O", "4f", 0.3218, 0.0801, 0.2523]], "relaxed_in": "r²SCAN", "starting_structure": "a calculated one from the Materials Project"}, "ground_state": {"method": "r²SCAN", "program": "dft", "energy_above_hull_meV_per_atom": 7, "magnetic_order": "none"}, "notes_on_the_results": {"notes": ["A strain of about 1% moves atoms by up to 0.21 Å, too far for the stresses to be taken as linear in it, so there are no reliable elastic constants. The crystal is very soft along that motion, or unstable. Atoms of the site O10, counting that element's sites in the structure's order, move furthest, one of them roughly along [211], under the strain ε₂ = −1%, ε₄ = +1.5% (x along a and y in the plane of a and b).", "A linear fit to the stresses all the same gives, in GPa, C₁₁ = 136, C₁₂ = 51.3, C₁₃ = 48.8, C₂₂ = 144, C₂₃ = 47.6, C₃₃ = 144, C₄₄ = 33.6, C₅₅ = 45.2, C₆₆ = 24.8, C₁₅ = −1.9, C₂₅ = −1.0, C₃₅ = −4.0, C₄₆ = −8.4 (atoms relaxed under strains of about 1%, x along a and y in the plane of a and b). Hill's mean of those gives a bulk modulus of 79.8 GPa and a shear modulus of 37.1 GPa. These numbers may be far off, and don't count as results.", "The remaining notes are on the crystal's structure and ground state.", "The ground state's band edges weren't searched for again with spin–orbit coupling, so its gap with that may be too wide.", "Without spin–orbit coupling, a wide gap in r²SCAN of an oxide of Bi is typically within about 10% of the measured edge of absorption."]}, "run_times": {"this_property": ["r²SCAN relaxation in a fixed cell for the elastic constants, 8 runs (42 atoms, 36 k-points): from 25 s (6 steps) to 2.3 min (7 steps) on 16 vCPUs, summing to 12 min."]}}